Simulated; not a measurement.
{"formula": "Na2USe4", "space_group": "Cmmm", "property": "spin–orbit splittings at the band edges", "method": {"name": "r²SCAN with spin–orbit coupling", "program": "dft", "known_error": "In our tests on 11 semiconductors with no atom heavier than tellurium, r²SCAN's split-off energies were typically 5% under the measured ones (in Carrier and Wei, arXiv:cond-mat/0403409), while its gaps are usually too narrow, and its spin splittings have had only one test against measurement (Sakano et al., arXiv:1205.3005)."}, "notes": ["The bands, and so the gap, were made self-consistent with spin–orbit coupling, with no atom moved.", "The crystal has an inversion, which with time reversal keeps every level twofold, so no band's spins are split.", "Coordinates of k are in the reciprocal axes of the conventional cell.", "The remaining notes are on the crystal's structure and ground state.", "The ground state's two gaps alone don't show whether spin–orbit coupling has inverted the bands.", "With spin–orbit coupling a gap in r²SCAN+rVV10 is usually too narrow, unless the bands are inverted, so it needn't be nearer the real one than the gap without."], "caution": "Some of these results are doubtful; see the notes after them.", "values": {"r²SCAN_gap_without_the_coupling_eV": 0.58, "r²SCAN_gap_with_the_coupling_eV": 0.3, "valence_top_at": "zone-boundary point k = (0, 1, 0)", "conduction_bottom_at": "zone-boundary point k = (0, 1, 0.5)", "valence_spin_splitting_meV": 0, "valence_spin_splitting_coefficient_α_eV_Å": 0, "conduction_spin_splitting_meV": 0, "conduction_spin_splitting_coefficient_α_eV_Å": 0}, "structure": {"cell": {"a": 8.166, "b": 11.856, "c": 4.182}, "sites": [["Na", "4e", 0.25, 0.25, 0], ["U", "2c", 0.5, 0, 0.5], ["Se", "4g", 0.2819, 0, 0], ["Se", "4j", 0, 0.2802, 0.5]], "relaxed_in": "r²SCAN+rVV10", "starting_structure": "a calculated one from the Alexandria database"}, "ground_state": {"method": "r²SCAN+rVV10", "program": "dft", "energy_above_hull_meV_per_atom": 132, "magnetic_order": "none"}, "notes_on_the_results": {"notes": ["In so narrow a gap the coupling may have inverted the bands, which this calculation doesn't check.", "Without the coupling, the conduction edge at the zone-boundary point k = (0.5, 0.5, 0.5) has three levels within 183 meV. With it, the second pair of levels there lies 444 meV higher than the first, and the third 835 meV higher. The closest fit to one threefold level has a split-off energy of 626 meV. That doesn't count as a value, since they may be unrelated f levels of U.", "Without the coupling, the valence edge isn't a threefold level that lies clear of the other bands, so it gets no split-off energy.", "The remaining notes are on the crystal's structure and ground state.", "At its size, the gap in r²SCAN+rVV10 is typically 20 to 40% too narrow, by our tests, and can be under half the real one."]}, "run_times": {"this_property": ["r²SCAN single point, 2 runs (7 atoms): 10 s (54 k-points) and 21 s (224 k-points) on 4 vCPUs (Intel Xeon).", "r²SCAN single point with band energies, 2 runs (7 atoms, 120 k-points): 16 s (bands at 19 k-points) and 32 s (bands at 125 k-points) on 4 vCPUs (Intel Xeon).", "r²SCAN+SOC single point with band energies (7 atoms, 80 k-points, with a search for the band edges over many further k-points): 5 s on 16 vCPUs (AMD EPYC).", "Together these used 6.6 vCPU-minutes."]}}